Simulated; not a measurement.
{"formula": "Mg3Zn8Sn", "space_group": "P3m1", "property": "electric field gradients and quadrupole couplings", "method": {"name": "r²SCAN", "program": "dft", "known_error": "In our tests on 74 crystals, 83 quadrupole couplings of various elements lay typically 10% from the measured ones, and within 25% four times in five, though small ones can be far off."}, "notes": ["The gradients are for atoms at rest. Vzz is the tensor's principal value of largest size. A coupling is the size of eQVzz/h, for the isotope's tabulated quadrupole moment Q (Stone, IAEA, INDC(NDS)-0833, 2021). A site's number counts its element's sites in the structure's order.", "Spin–orbit coupling is left out, which can move the gradients at and beside Sn. In our tests it moved some heavy elements' by next to nothing, and Bi's in Bi₂Se₃ by over half.", "The remaining notes are on the crystal's structure and ground state.", "r²SCAN puts grey tin, the reference for Sn, about 0.1 eV per atom too far below white tin, the metal (against the real difference in Mehl et al., arXiv:2010.07168). So a metal's formation energy can be about 0.1 eV too high for each Sn atom, as our fit to measured intermetallics also finds, with a wide scatter. That changes its energy above the hull only where elemental Sn is a competing phase."], "caution": "Some of these results are doubtful; see the notes after them.", "values": {"sites": {"Mg1": {"Vzz_1e21_V_per_m2": 0.18, "asymmetry": 0.0, "isotope": "25Mg", "quadrupole_coupling_size_MHz": 0.883, "highest_NQR_line_MHz": 0.265}, "Mg2": {"Vzz_1e21_V_per_m2": 0.25, "asymmetry": 0.0, "isotope": "25Mg", "quadrupole_coupling_size_MHz": 1.19, "highest_NQR_line_MHz": 0.356}, "Mg3": {"Vzz_1e21_V_per_m2": 0.46, "asymmetry": 0.0, "isotope": "25Mg", "quadrupole_coupling_size_MHz": 2.23, "highest_NQR_line_MHz": 0.669}, "Zn1": {"Vzz_1e21_V_per_m2": -2.12, "asymmetry": 0.0, "Vzz_axis": "along c", "isotope": "67Zn", "quadrupole_coupling_size_MHz": 6.24, "highest_NQR_line_MHz": 1.87}, "Zn2": {"Vzz_1e21_V_per_m2": -3.59, "asymmetry": 0.0, "Vzz_axis": "along c", "isotope": "67Zn", "quadrupole_coupling_size_MHz": 10.6, "highest_NQR_line_MHz": 3.18}, "Zn3": {"Vzz_1e21_V_per_m2": 1.64, "asymmetry": 0.68, "Vzz_axis": "at 80° to its shortest bond (to Zn)", "isotope": "67Zn", "quadrupole_coupling_size_MHz": 4.83, "highest_NQR_line_MHz": 1.35}, "Zn4": {"Vzz_1e21_V_per_m2": -2.39, "asymmetry": 0.67, "Vzz_axis": "at 32° to its shortest bond (to Zn)", "isotope": "67Zn", "quadrupole_coupling_size_MHz": 7.04, "highest_NQR_line_MHz": 1.97}, "Sn": {"Vzz_1e21_V_per_m2": 0.65, "asymmetry": 0.0}}}, "structure": {"cell": {"a": 5.186, "c": 8.588}, "sites": [["Mg", "1a", 0, 0, 0], ["Mg", "1a", 0, 0, 0.3653], ["Mg", "1b", "1/3", "2/3", 0.4911], ["Zn", "1c", "2/3", "1/3", 0.4354], ["Zn", "1c", "2/3", "1/3", 0.9347], ["Zn", "3d", 0.4983, 0.5017, 0.1875], ["Zn", "3d", 0.8366, 0.1634, 0.6758], ["Sn", "1b", "1/3", "2/3", 0.8675]], "relaxed_in": "r²SCAN", "starting_structure": "a calculated one from the Alexandria database"}, "ground_state": {"method": "r²SCAN", "program": "dft", "energy_above_hull_meV_per_atom": 56, "magnetic_order": "none"}, "notes_on_the_results": {"notes": ["At Mg1, Mg2, Mg3 and Sn, a coarser mesh of k-points may change the gradient by up to a quarter, or by 0.04 × 10²¹ V/m² where it is small."]}, "run_times": {"this_property": ["r²SCAN single point with electric field gradients (12 atoms, 1,125 k-points): 21 s on 16 vCPUs (AMD EPYC).", "r²SCAN single point with electric field gradients (12 atoms, 450 k-points): 41 s on 4 vCPUs (AMD EPYC).", "Together these used 8.3 vCPU-minutes."]}}